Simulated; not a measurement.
{"formula": "Ca2CoRh2Ir2B4", "space_group": "Fmmm", "property": "orbital make-up of the electronic states", "method": {"name": "r²SCAN, with Löwdin's projections of the states", "program": "our DFT code", "known_error": "In our tests on 61 crystals, our DFT code and VASP agreed within 0.05 eV on a centre and 1 point on a share nine times in ten, but another choice of orbitals often changes a share by 10 to 60% of itself, and typically moves a centre by 0.1 eV, or by 0.3 for an early metal's d and 0.7 for a metal's p."}, "notes": ["Our DFT code projects the states on free atoms' orbitals, made orthogonal by Löwdin's method, and our own script averages over energy, so counts and shares are approximate.", "A shell's centre is the mean energy of the middle 80% of its filled states, over all its element's atoms, and its marks are the means around their 10% and 90% points. Its count includes its share of the bonds, so a formally empty shell has one too.", "Energies are from the Fermi level, and states are counted down to −12 eV, or −17 for B 2p. A shell may have gaps between its marks, so its centre is a mean and needn't be a level. Weight in a distant band can pull a mark far out, and the centre too.", "Densities of states are of both spins, and are converged to about 5%, except beside narrow peaks and in dips. Those at the Fermi level are averaged over about 0.1 eV, so beside a steep edge they take in its tail.", "The rest of the states lies in shells that aren't named, such as most elements' outer s, or in no orbital, as between the atoms. Most metals' empty p shells aren't projected on, so their neighbours' counts and shares take in part of that weight.", "The empty d shell of Ca is projected on for the shares, and not for the counts.", "The d shell of Ca is wide enough to take in part of the neighbours' states, so its weight at the Fermi level can be too high.", "These states are calculated without spin–orbit coupling, which would split Ir 5d.", "The remaining notes are on the crystal's structure and ground state.", "r²SCAN puts the magnetic metals Cr, Fe and Co too low in energy beside many of their compounds, so one that has been made can seem unstable, most of all where that element is among its competing phases."], "values": {"filled_shells": {"Co 3d": {"electrons_per_atom": 7.9, "centre_eV": -1.6, "lower_mark_eV": -4.1, "upper_mark_eV": -0.5}, "Rh 4d": {"electrons_per_atom": 8.3, "centre_eV": -3.34, "lower_mark_eV": -6.0, "upper_mark_eV": -1.3}, "Ir 5d": {"electrons_per_atom": 8.0, "centre_eV": -3.15, "lower_mark_eV": -6.5, "upper_mark_eV": -0.8}, "B 2p": {"electrons_per_atom": 2.5, "centre_eV": -3.85, "lower_mark_eV": -6.5, "upper_mark_eV": -0.8}}, "states_at_the_fermi_level_per_eV_per_atom": 0.41, "mean_states_per_eV_per_atom_in_ranges_from_the_fermi_level": {"−1.5 to 0 eV": 0.81, "−0.3 to 0 eV": 0.51, "0 to 0.3 eV": 0.22, "0 to 1.5 eV": 0.2}, "shares_at_the_fermi_level_percent": {"B 2p": 31, "Ir 5d": 22, "Co 3d": 17, "Rh 4d": 13, "Ca 3d": 7, "the rest": 11}, "states_at_the_fermi_level_per_eV_per_atom_of_its_element": {"Ca 3d": 0.15, "Co 3d": 0.76, "Rh 4d": 0.28, "Ir 5d": 0.5, "B 2p": 0.35}}, "structure": {"cell": {"a": 5.494, "b": 9.342, "c": 11.193}, "sites": [["Ca", "8i", 0, 0, 0.3605], ["Co", "4a", 0, 0, 0], ["Rh", "8f", 0.25, 0.25, 0.25], ["Ir", "8e", 0.25, 0.25, 0], ["B", "16m", 0, 0.1528, 0.1281]], "relaxed_in": "r²SCAN", "starting_structure": "a calculated one from the Open Quantum Materials Database"}, "ground_state": {"method": "r²SCAN", "program": "our DFT code", "energy_above_hull_meV_per_atom": 79, "magnetic_order": "none"}, "notes_on_the_results": {"notes": ["Within 1.5 eV of the Fermi level the density of states, per eV and atom and averaged over about 0.1 eV, is highest (1.30) at −0.80 eV. Within 1.5 eV of the Fermi level it is lowest (0.062) at +0.55 eV."]}, "run_times": {"this_property": ["Our DFT code, r²SCAN single point with density of states, 2 runs (11 atoms, 8×8×8 k-mesh, 15×15×15 k-mesh for the density of states): 47 to 66 s each on 16 vCPUs (Intel Xeon).", "Of these, the runs added for the analysis of the shells (methods run: r²SCAN) used 18 vCPU-minutes.", "Of these, the runs added for the analysis of the Fermi level (methods run: r²SCAN) used 13 vCPU-minutes.", "A calculation may also rest on runs that weren't added for it."]}}